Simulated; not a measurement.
{"formula": "Mg6Ga5Sn", "space_group": "Immm", "property": "orbital make-up of the electronic states", "method": {"name": "r²SCAN, with Löwdin's projections of the states", "program": "our DFT code", "known_error": "In our tests on 61 crystals, our DFT code and VASP agreed within 0.05 eV on a centre and 1 point on a share nine times in ten, but another choice of orbitals often changes a share by 10 to 60% of itself, and typically moves a centre by 0.1 eV, or by 0.3 for an early metal's d and 0.7 for a metal's p."}, "notes": ["Our DFT code projects the states on free atoms' orbitals, made orthogonal by Löwdin's method, and our own script averages over energy, so counts and shares are approximate.", "A shell's centre is the mean energy of the middle 80% of its filled states, over all its element's atoms, and its marks are the means around their 10% and 90% points. Its count includes its share of the bonds, so a formally empty shell has one too.", "Energies are from the Fermi level, and states are counted down to −17 eV. A shell may have gaps between its marks, so its centre is a mean and needn't be a level. Weight in a distant band can pull a mark far out, and the centre too.", "Densities of states are of both spins, and are converged to about 5%, except beside narrow peaks and in dips. Those at the Fermi level are averaged over about 0.1 eV, so beside a steep edge they take in its tail.", "The rest of the states lies in shells that aren't named, such as most elements' outer s, or in no orbital, as between the atoms. Most metals' empty p shells aren't projected on, so their neighbours' counts and shares take in part of that weight.", "These states are calculated without spin–orbit coupling, which would split Sn 5p."], "structure": {"cell": {"a": 4.32, "b": 8.233, "c": 12.995}, "sites": [["Mg", "4g", 0, 0.2334, 0], ["Mg", "8l", 0, 0.258, 0.3312], ["Ga", "2b", 0, 0.5, 0.5], ["Ga", "4i", 0, 0, 0.1704], ["Ga", "4j", 0.5, 0, 0.3316], ["Sn", "2c", 0.5, 0.5, 0]], "relaxed_in": "r²SCAN", "starting_structure": "a calculated one from the Alexandria database"}, "values": {"filled_shells": {"Ga 4s": {"electrons_per_atom": 1.5, "centre_eV": -6.0, "lower_mark_eV": -9.1, "upper_mark_eV": -1.7}, "Ga 4p": {"electrons_per_atom": 2.8, "centre_eV": -3.1, "lower_mark_eV": -7.3, "upper_mark_eV": -0.6}, "Sn 5s": {"electrons_per_atom": 1.6, "centre_eV": -7.39, "lower_mark_eV": -10.0, "upper_mark_eV": -2.2}, "Sn 5p": {"electrons_per_atom": 3.3, "centre_eV": -3.28, "lower_mark_eV": -6.9, "upper_mark_eV": -0.8}}, "states_at_the_fermi_level_per_eV_per_atom": 0.32, "mean_states_per_eV_per_atom_in_ranges_from_the_fermi_level": {"−1.5 to 0 eV": 0.34, "−0.3 to 0 eV": 0.33, "0 to 0.3 eV": 0.34, "0 to 1.5 eV": 0.35}, "shares_at_the_fermi_level_percent": {"Ga 4p": 52, "Ga 4s": 12, "Sn 5p": 10, "Sn 5s": 2, "the rest": 25}, "states_at_the_fermi_level_per_eV_per_atom_of_its_element": {"Ga 4s": 0.088, "Ga 4p": 0.39, "Sn 5s": 0.071, "Sn 5p": 0.39}}, "ground_state": {"method": "r²SCAN", "program": "our DFT code", "energy_above_hull_meV_per_atom": 78, "magnetic_order": "none"}, "notes_on_the_results": {"notes": ["Within 1.5 eV of the Fermi level the density of states, per eV and atom and averaged over about 0.1 eV, is highest (0.38) at +0.85 eV. Within 1.5 eV of the Fermi level it is lowest (0.32) at the Fermi level."]}, "run_times": {"this_property": ["Our DFT code, r²SCAN single point with density of states (12 atoms, 9×9×9 k-mesh, 17×17×17 k-mesh for the density of states): 98 s on 16 vCPUs (Intel Xeon)."]}}